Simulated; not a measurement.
{"material": "amorphous Ge₀.₈B₀.₂O₁.₉ on 4H-SiC", "family": "amorphous insulators on GaN and silicon carbide", "design": {"channel": "4H-SiC", "host": "Ge", "guest": "B", "share": 0.2, "nitrogen": 0}, "what": "one periodic stack of amorphous Ge₀.₈B₀.₂O₁.₉ and 4H-SiC(0001), with two interfaces", "formula": "B8C120Ge32H24O88Si120", "method": "Quenched from the melt with the learned potential PET-MAD, and partly relaxed in r²SCAN with the channel's inner planes held. The barriers use this stack's line-up, HSE06 edges for the channel, and dielectric-dependent PBE0 edges for the vibrating glass. The channel is two mirrored halves, whose backs are capped with hydrogen and face each other across a gap.", "check_against_measurements": {"summary": "Barriers for holes were compared with 18 photoemission values from three groups, mostly of simple oxides on GaN. A change of insulator within one group's values was 0.63 eV off, against 1.03 eV for predicting no change, but among the metal oxides alone it was hardly better than predicting no change. Barriers for electrons failed the same check (1.6 eV off, no better than no change), and oxynitrides, the interface's own dipole and the other properties are unchecked.", "properties": {"barrier for holes": {"bar": "missed, with an error in a change of 0.63 eV, where 0.5 was allowed and predicting no change gives 1.03", "least_change_taken_as_resolved": "0.65 eV"}}, "failed": {"barrier for electrons": "an error in a change of 1.63 eV, against a bar of 0.50 and 1.60 for predicting no change"}}, "known_limit": "Against 12 measured cases on GaN and SiC, ten of this method's conduction edges were within about 0.8 eV, as often high as low. MgO's was about 3 eV too low, and that of an oxide of Al and Ti 1.5 eV too high. So a change in the barrier for electrons between insulators was no better than predicting none.", "caveats": ["By our own rule, a cell is partly crystallised if its cations' strongest Bragg peak is over half a perfect crystal's. Glassy ones have 0.15 to 0.4 of it, and some lie between.", "The hybrid's gaps of these glasses can miss those of real films by about 2 eV either way. Silica's is 9.9 eV against a measured 8.9 (Afanas'ev and Stesmans, 2000), and MgO's barriers on GaN are 2.3 eV for holes and 0.1 for electrons, against a measured 1.2 and 2.8 (Supardan and colleagues, 2019)."], "quench_ps": 13.8, "partly_crystallised": false, "strongest_bragg_peak_of_the_cations": 0.299, "barriers_ev": {"electrons": 0.138, "holes": 4.055}, "r2scan_gap_at_one_k_point_ev": 1.733, "largest_force_left_ev_angstrom": 0.107, "structure_from_learned_potential": {"lattice_angstrom": [[9.228, 5.328, 0.0], [-9.228, 5.328, 0.0], [0.0, 0.0, 49.324]], "sites_fractional": [["Si", 0.004, 0.5058, 0.553], ["Si", 0.1736, 0.8382, 0.5551], ["Si", 0.9975, 0.0002, 0.5573], ["Si", 0.168, 0.3352, 0.5538], ["Si", 0.3284, 0.6619, 0.5562], ["Si", 0.337, 0.1767, 0.5573], ["Si", 0.5053, 0.5047, 0.555], ["Si", 0.6691, 0.8377, 0.5567], ["Si", 0.5048, 0.0068, 0.5564], ["Si", 0.6743, 0.3376, 0.5563], ["Si", 0.8405, 0.6699, 0.5554], ["Si", 0.838, 0.1785, 0.5564], ["C", 0.1704, 0.6715, 0.5418], ["C", 0.3382, 0.0087, 0.5439], ["C", 0.1664, 0.1662, 0.5437], ["C", 0.3366, 0.5018, 0.5421], ["C", 0.4986, 0.8337, 0.5448], ["C", 0.5051, 0.337, 0.5434], ["C", 0.672, 0.672, 0.5434], ["C", 0.8347, 0.0059, 0.5439], ["C", 0.6691, 0.1698, 0.5426], ["C", 0.8359, 0.5031, 0.5418], ["C", 0.0052, 0.8383, 0.5432], ["C", 0.004, 0.3384, 0.5415], ["Si", 0.1674, 0.6675, 0.5041], ["Si", 0.3344, 0.0023, 0.5051], ["Si", 0.1663, 0.1658, 0.505], ["Si", 0.3339, 0.5006, 0.5043], ["Si", 0.4996, 0.8333, 0.5054], ["Si", 0.5008, 0.3334, 0.505], ["Si", 0.6676, 0.6677, 0.5049], ["Si", 0.8335, 0.0012, 0.5053], ["Si", 0.6669, 0.167, 0.5048], ["Si", 0.8332, 0.5003, 0.5042], ["Si", 0.0009, 0.8344, 0.5049], ["Si", 0.0003, 0.3336, 0.504], ["C", 0.1667, 0.5, 0.4919], ["C", 0.3333, 0.8333, 0.4919], ["C", 0.1667, 1.0, 0.4919], ["C", 0.3333, 0.3333, 0.4919], ["C", 0.5, 0.6667, 0.4919], ["C", 0.5, 0.1667, 0.4919], ["C", 0.6667, 0.5, 0.4919], ["C", 0.8333, 0.8333, 0.4919], ["C", 0.6667, 1.0, 0.4919], ["C", 0.8333, 0.3333, 0.4919], ["C", 0.0, 0.6667, 0.4919], ["C", 0.0, 0.1667, 0.4919], ["Si", 0.1667, 0.5, 0.4535], ["Si", 0.3333, 0.8333, 0.4535], ["Si", 0.1667, 1.0, 0.4535], ["Si", 0.3333, 0.3333, 0.4535], ["Si", 0.5, 0.6667, 0.4535], ["Si", 0.5, 0.1667, 0.4535], ["Si", 0.6667, 0.5, 0.4535], ["Si", 0.8333, 0.8333, 0.4535], ["Si", 0.6667, 1.0, 0.4535], ["Si", 0.8333, 0.3333, 0.4535], ["Si", 0.0, 0.6667, 0.4535], ["Si", 0.0, 0.1667, 0.4535], ["C", 0.1667, 0.6667, 0.4407], ["C", 0.3333, 0.0, 0.4407], ["C", 0.1667, 0.1667, 0.4407], ["C", 0.3333, 0.5, 0.4407], ["C", 0.5, 0.8333, 0.4407], ["C", 0.5, 0.3333, 0.4407], ["C", 0.6667, 0.6667, 0.4407], ["C", 0.8333, 0.0, 0.4407], ["C", 0.6667, 0.1667, 0.4407], ["C", 0.8333, 0.5, 0.4407], ["C", 0.0, 0.8333, 0.4407], ["C", 0.0, 0.3333, 0.4407], ["Si", 0.1667, 0.6667, 0.4024], ["Si", 0.3333, 0.0, 0.4024], ["Si", 0.1667, 0.1667, 0.4024], ["Si", 0.3333, 0.5, 0.4024], ["Si", 0.5, 0.8333, 0.4024], ["Si", 0.5, 0.3333, 0.4024], ["Si", 0.6667, 0.6667, 0.4024], ["Si", 0.8333, 0.0, 0.4024], ["Si", 0.6667, 0.1667, 0.4024], ["Si", 0.8333, 0.5, 0.4024], ["Si", 0.0, 0.8333, 0.4024], ["Si", 0.0, 0.3333, 0.4024], ["C", 1.0, 0.5, 0.3898], ["C", 0.1667, 0.8333, 0.3898], ["C", 0.0, 0.0, 0.3898], ["C", 0.1667, 0.3333, 0.3898], ["C", 0.3333, 0.6667, 0.3898], ["C", 0.3333, 0.1667, 0.3898], ["C", 0.5, 0.5, 0.3898], ["C", 0.6667, 0.8333, 0.3898], ["C", 0.5, 1.0, 0.3898], ["C", 0.6667, 0.3333, 0.3898], ["C", 0.8333, 0.6667, 0.3898], ["C", 0.8333, 0.1667, 0.3898], ["Si", 1.0, 0.5, 0.3514], ["Si", 0.1667, 0.8333, 0.3514], ["Si", 0.0, 0.0, 0.3514], ["Si", 0.1667, 0.3333, 0.3514], ["Si", 0.3333, 0.6667, 0.3514], ["Si", 0.3333, 0.1667, 0.3514], ["Si", 0.5, 0.5, 0.3514], ["Si", 0.6667, 0.8333, 0.3514], ["Si", 0.5, 1.0, 0.3514], ["Si", 0.6667, 0.3333, 0.3514], ["Si", 0.8333, 0.6667, 0.3514], ["Si", 0.8333, 0.1667, 0.3514], ["C", 0.1667, 0.6667, 0.3386], ["C", 0.3333, 0.0, 0.3386], ["C", 0.1667, 0.1667, 0.3386], ["C", 0.3333, 0.5, 0.3386], ["C", 0.5, 0.8333, 0.3386], ["C", 0.5, 0.3333, 0.3386], ["C", 0.6667, 0.6667, 0.3386], ["C", 0.8333, 0.0, 0.3386], ["C", 0.6667, 0.1667, 0.3386], ["C", 0.8333, 0.5, 0.3386], ["C", 0.0, 0.8333, 0.3386], ["C", 0.0, 0.3333, 0.3386], ["H", 0.1667, 0.6667, 0.3169], ["H", 0.3333, 0.0, 0.3169], ["H", 0.1667, 0.1667, 0.3169], ["H", 0.3333, 0.5, 0.3169], ["H", 0.5, 0.8333, 0.3169], ["H", 0.5, 0.3333, 0.3169], ["H", 0.6667, 0.6667, 0.3169], ["H", 0.8333, 0.0, 0.3169], ["H", 0.6667, 0.1667, 0.3169], ["H", 0.8333, 0.5, 0.3169], ["H", 0.0, 0.8333, 0.3169], ["H", 0.0, 0.3333, 0.3169], ["Si", 0.0062, 0.5035, 0.0001], ["Si", 0.1698, 0.8338, 0.9996], ["Si", 0.9969, 0.002, 0.002], ["Si", 0.1676, 0.3348, 0.0024], ["Si", 0.3284, 0.6648, 0.0011], ["Si", 0.324, 0.1651, 0.0001], ["Si", 0.4975, 0.5046, 0.0008], ["Si", 0.6639, 0.8394, 0.0005], ["Si", 0.504, 0.0012, 0.9993], ["Si", 0.6569, 0.34, 0.9958], ["Si", 0.8376, 0.6773, 0.9982], ["Si", 0.8385, 0.1749, 0.001], ["C", 0.166, 0.6693, 0.014], ["C", 0.336, 0.0026, 0.0114], ["C", 0.1627, 0.1665, 0.0143], ["C", 0.3329, 0.5025, 0.0142], ["C", 0.4961, 0.8328, 0.0131], ["C", 0.4946, 0.3343, 0.0121], ["C", 0.6687, 0.6723, 0.0119], ["C", 0.8309, 0.0034, 0.0137], ["C", 0.6669, 0.1746, 0.0108], ["C", 0.8324, 0.5033, 0.009], ["C", 0.003, 0.8367, 0.0126], ["C", 0.0025, 0.3381, 0.0142], ["Si", 0.1665, 0.6672, 0.0515], ["Si", 0.3341, 0.0003, 0.0505], ["Si", 0.1661, 0.1666, 0.0518], ["Si", 0.3334, 0.5006, 0.0517], ["Si", 0.4992, 0.8331, 0.0512], ["Si", 0.4993, 0.3331, 0.0506], ["Si", 0.6674, 0.668, 0.0506], ["Si", 0.8328, 0.0006, 0.0515], ["Si", 0.6664, 0.169, 0.0501], ["Si", 0.8326, 0.5001, 0.0497], ["Si", 0.0005, 0.8333, 0.051], ["Si", 0.0004, 0.3343, 0.0517], ["C", 0.1667, 0.5, 0.0637], ["C", 0.3333, 0.8333, 0.0637], ["C", 0.1667, 1.0, 0.0637], ["C", 0.3333, 0.3333, 0.0637], ["C", 0.5, 0.6667, 0.0637], ["C", 0.5, 0.1667, 0.0637], ["C", 0.6667, 0.5, 0.0637], ["C", 0.8333, 0.8333, 0.0637], ["C", 0.6667, 1.0, 0.0637], ["C", 0.8333, 0.3333, 0.0637], ["C", 0.0, 0.6667, 0.0637], ["C", 0.0, 0.1667, 0.0637], ["Si", 0.1667, 0.5, 0.1021], ["Si", 0.3333, 0.8333, 0.1021], ["Si", 0.1667, 1.0, 0.1021], ["Si", 0.3333, 0.3333, 0.1021], ["Si", 0.5, 0.6667, 0.1021], ["Si", 0.5, 0.1667, 0.1021], ["Si", 0.6667, 0.5, 0.1021], ["Si", 0.8333, 0.8333, 0.1021], ["Si", 0.6667, 1.0, 0.1021], ["Si", 0.8333, 0.3333, 0.1021], ["Si", 0.0, 0.6667, 0.1021], ["Si", 0.0, 0.1667, 0.1021], ["C", 0.1667, 0.6667, 0.1149], ["C", 0.3333, 0.0, 0.1149], ["C", 0.1667, 0.1667, 0.1149], ["C", 0.3333, 0.5, 0.1149], ["C", 0.5, 0.8333, 0.1149], ["C", 0.5, 0.3333, 0.1149], ["C", 0.6667, 0.6667, 0.1149], ["C", 0.8333, 0.0, 0.1149], ["C", 0.6667, 0.1667, 0.1149], ["C", 0.8333, 0.5, 0.1149], ["C", 0.0, 0.8333, 0.1149], ["C", 0.0, 0.3333, 0.1149], ["Si", 0.1667, 0.6667, 0.1532], ["Si", 0.3333, 0.0, 0.1532], ["Si", 0.1667, 0.1667, 0.1532], ["Si", 0.3333, 0.5, 0.1532], ["Si", 0.5, 0.8333, 0.1532], ["Si", 0.5, 0.3333, 0.1532], ["Si", 0.6667, 0.6667, 0.1532], ["Si", 0.8333, 0.0, 0.1532], ["Si", 0.6667, 0.1667, 0.1532], ["Si", 0.8333, 0.5, 0.1532], ["Si", 0.0, 0.8333, 0.1532], ["Si", 0.0, 0.3333, 0.1532], ["C", 1.0, 0.5, 0.1658], ["C", 0.1667, 0.8333, 0.1658], ["C", 0.0, 0.0, 0.1658], ["C", 0.1667, 0.3333, 0.1658], ["C", 0.3333, 0.6667, 0.1658], ["C", 0.3333, 0.1667, 0.1658], ["C", 0.5, 0.5, 0.1658], ["C", 0.6667, 0.8333, 0.1658], ["C", 0.5, 1.0, 0.1658], ["C", 0.6667, 0.3333, 0.1658], ["C", 0.8333, 0.6667, 0.1658], ["C", 0.8333, 0.1667, 0.1658], ["Si", 1.0, 0.5, 0.2042], ["Si", 0.1667, 0.8333, 0.2042], ["Si", 0.0, 0.0, 0.2042], ["Si", 0.1667, 0.3333, 0.2042], ["Si", 0.3333, 0.6667, 0.2042], ["Si", 0.3333, 0.1667, 0.2042], ["Si", 0.5, 0.5, 0.2042], ["Si", 0.6667, 0.8333, 0.2042], ["Si", 0.5, 1.0, 0.2042], ["Si", 0.6667, 0.3333, 0.2042], ["Si", 0.8333, 0.6667, 0.2042], ["Si", 0.8333, 0.1667, 0.2042], ["C", 0.1667, 0.6667, 0.217], ["C", 0.3333, 0.0, 0.217], ["C", 0.1667, 0.1667, 0.217], ["C", 0.3333, 0.5, 0.217], ["C", 0.5, 0.8333, 0.217], ["C", 0.5, 0.3333, 0.217], ["C", 0.6667, 0.6667, 0.217], ["C", 0.8333, 0.0, 0.217], ["C", 0.6667, 0.1667, 0.217], ["C", 0.8333, 0.5, 0.217], ["C", 0.0, 0.8333, 0.217], ["C", 0.0, 0.3333, 0.217], ["H", 0.1667, 0.6667, 0.2387], ["H", 0.3333, 0.0, 0.2387], ["H", 0.1667, 0.1667, 0.2387], ["H", 0.3333, 0.5, 0.2387], ["H", 0.5, 0.8333, 0.2387], ["H", 0.5, 0.3333, 0.2387], ["H", 0.6667, 0.6667, 0.2387], ["H", 0.8333, 0.0, 0.2387], ["H", 0.6667, 0.1667, 0.2387], ["H", 0.8333, 0.5, 0.2387], ["H", 0.0, 0.8333, 0.2387], ["H", 0.0, 0.3333, 0.2387], ["O", 0.0671, 0.7941, 0.6361], ["O", 0.6348, 0.5685, 0.7438], ["O", 0.0946, 0.9277, 0.9261], ["Ge", 0.5256, 0.4198, 0.9427], ["O", 0.9663, 0.0134, 0.6894], ["O", 0.7757, 0.2294, 0.8581], ["O", 0.4334, 0.6378, 0.6727], ["O", 0.3403, 0.2015, 0.5909], ["O", 0.0438, 0.7865, 0.7808], ["O", 0.8011, 0.165, 0.6702], ["O", 0.0206, 0.6531, 0.9203], ["O", 0.1757, 0.3356, 0.9695], ["Ge", 0.7093, 0.5418, 0.8196], ["O", 0.1906, 0.8372, 0.5878], ["O", 0.8749, 0.3201, 0.9187], ["O", 0.3073, 0.4596, 0.6282], ["O", 0.6019, 0.9222, 0.6575], ["O", 0.8484, 0.7053, 0.9649], ["Ge", 0.4031, 0.4581, 0.6634], ["O", 0.841, 0.0266, 0.8861], ["O", 0.8267, 0.0379, 0.6329], ["Ge", 0.1716, 0.4758, 0.6081], ["O", 0.2666, 0.0717, 0.6902], ["O", 0.0011, 0.4248, 0.8232], ["O", 0.5216, 0.4662, 0.6904], ["O", 0.3319, 0.501, 0.7286], ["O", 0.7823, 0.5164, 0.7899], ["Ge", 0.9314, 0.863, 0.9444], ["Ge", 0.8921, 0.4103, 0.8505], ["Ge", 0.0691, 0.6627, 0.762], ["O", 0.0166, 0.3931, 0.6285], ["O", 0.8615, 0.1914, 0.9688], ["O", 0.7903, 0.4979, 0.8464], ["O", 0.0096, 0.5092, 0.5861], ["Ge", 0.9065, 0.1336, 0.6977], ["Ge", 0.1983, 0.2212, 0.9464], ["O", 0.5586, 0.9716, 0.8732], ["B", 0.7139, 0.0526, 0.6437], ["O", 0.5765, 0.1434, 0.6851], ["O", 0.7561, 0.9871, 0.8295], ["B", 0.2555, 0.8309, 0.8429], ["O", 0.3064, 0.522, 0.8209], ["O", 0.6154, 0.5445, 0.9164], ["Ge", 0.4265, 0.7848, 0.6604], ["O", 0.5093, 0.0154, 0.5894], ["Ge", 0.8517, 0.9009, 0.8191], ["O", 0.2743, 0.9691, 0.8421], ["O", 0.7355, 0.7155, 0.8232], ["Ge", 0.1657, 0.7258, 0.7041], ["O", 0.2287, 0.3501, 0.6783], ["Ge", 0.408, 0.0442, 0.7002], ["O", 0.6967, 0.0276, 0.931], ["O", 0.4096, 0.2853, 0.7368], ["Ge", 0.4755, 0.4631, 0.7242], ["Ge", 0.1925, 0.063, 0.8279], ["O", 0.2754, 0.7731, 0.8663], ["Ge", 0.1712, 0.5638, 0.8128], ["O", 0.3475, 0.8546, 0.6895], ["Ge", 0.8907, 0.6702, 0.6225], ["O", 0.8053, 0.767, 0.6335], ["O", 0.2061, 0.7641, 0.7381], ["Ge", 0.878, 0.1736, 0.9338], ["O", 0.6641, 0.8668, 0.9675], ["O", 0.6287, 0.3554, 0.9624], ["O", 0.3061, 0.6413, 0.9681], ["B", 0.4958, 0.226, 0.7409], ["O", 0.6961, 0.3441, 0.589], ["O", 0.6545, 0.1269, 0.6289], ["Ge", 0.3855, 0.3644, 0.6091], ["Ge", 0.0611, 0.9543, 0.7726], ["O", 0.1378, 0.5639, 0.7778], ["B", 0.1772, 0.5512, 0.9552], ["O", 0.2132, 0.7429, 0.8204], ["O", 0.0231, 0.4964, 0.8759], ["O", 0.1365, 0.5592, 0.6938], ["O", 0.521, 0.4286, 0.8167], ["O", 0.9927, 0.0059, 0.9686], ["Ge", 0.7354, 0.051, 0.8608], ["O", 0.8498, 0.2114, 0.5885], ["O", 0.6726, 0.8415, 0.5899], ["Ge", 0.2342, 0.8464, 0.6215], ["O", 0.0468, 0.7893, 0.6959], ["Ge", 0.1892, 0.4333, 0.7046], ["O", 0.7326, 0.0812, 0.713], ["O", 0.6367, 0.3019, 0.7492], ["O", 0.8573, 0.6757, 0.5878], ["O", 0.9803, 0.9873, 0.5906], ["O", 0.0832, 0.001, 0.7385], ["Ge", 0.0898, 0.969, 0.704], ["B", 0.6923, 0.1274, 0.6903], ["Ge", 0.3785, 0.4209, 0.8358], ["O", 0.4614, 0.3646, 0.641], ["O", 0.2996, 0.6345, 0.589], ["O", 0.5298, 0.9933, 0.9665], ["O", 0.0438, 0.5069, 0.9677], ["B", 0.5223, 0.0553, 0.6159], ["O", 0.448, 0.6994, 0.9037], ["B", 0.6288, 0.9618, 0.9548], ["O", 0.1768, 0.522, 0.9281], ["Ge", 0.5483, 0.619, 0.892], ["O", 0.0251, 0.2854, 0.7163], ["O", 0.8117, 0.856, 0.9207], ["Ge", 0.0187, 0.4926, 0.9109], ["Ge", 0.7359, 0.4891, 0.7556], ["O", 0.3443, 0.881, 0.9184], ["O", 0.4397, 0.0797, 0.7347], ["O", 0.2557, 0.2365, 0.8414], ["Ge", 0.8233, 0.9074, 0.6119], ["O", 0.2827, 0.7248, 0.6374], ["O", 0.0103, 0.9593, 0.8383], ["Ge", 0.8596, 0.3698, 0.6076], ["O", 0.4926, 0.5139, 0.9681], ["O", 0.5066, 0.5053, 0.5881], ["B", 0.7896, 0.8863, 0.8948], ["O", 0.4492, 0.4902, 0.8678], ["O", 0.0414, 0.172, 0.9261], ["Ge", 0.1714, 0.8171, 0.9311], ["O", 0.3953, 0.007, 0.6311], ["O", 0.2918, 0.1527, 0.9674], ["O", 0.9117, 0.5591, 0.7421], ["O", 0.174, 0.3375, 0.587], ["O", 0.3549, 0.3144, 0.9261], ["O", 0.7016, 0.7729, 0.8782], ["O", 0.1756, 0.8217, 0.9669], ["Ge", 0.4138, 0.8317, 0.8901], ["O", 0.8383, 0.4937, 0.6314], ["O", 0.902, 0.9461, 0.7848], ["O", 0.2071, 0.082, 0.7923]]}, "structure_after_r2scan": {"lattice_angstrom": [[9.228, 5.328, 0.0], [-9.228, 5.328, 0.0], [0.0, 0.0, 49.324]], "sites_fractional": [["Si", 0.003, 0.5029, 0.5529], ["Si", 0.1712, 0.8341, 0.555], ["Si", 0.9956, 0.9963, 0.5571], ["Si", 0.1683, 0.3325, 0.5539], ["Si", 0.3278, 0.6593, 0.556], ["Si", 0.3349, 0.1712, 0.5565], ["Si", 0.5036, 0.5008, 0.555], ["Si", 0.6671, 0.8336, 0.5562], ["Si", 0.5023, 0.0027, 0.5564], ["Si", 0.6723, 0.3336, 0.5561], ["Si", 0.8386, 0.6658, 0.5551], ["Si", 0.8358, 0.1736, 0.5564], ["C", 0.1691, 0.6686, 0.5418], ["C", 0.3362, 0.004, 0.5438], ["C", 0.1644, 0.1631, 0.5436], ["C", 0.3358, 0.4993, 0.5421], ["C", 0.4975, 0.831, 0.5447], ["C", 0.5037, 0.3337, 0.5433], ["C", 0.6704, 0.6683, 0.5434], ["C", 0.8331, 0.0025, 0.5439], ["C", 0.6673, 0.1659, 0.5428], ["C", 0.8347, 0.4998, 0.5419], ["C", 0.0034, 0.835, 0.5432], ["C", 0.0032, 0.3351, 0.542], ["Si", 0.1672, 0.667, 0.5041], ["Si", 0.3341, 0.0014, 0.505], ["Si", 0.1657, 0.1653, 0.5049], ["Si", 0.3338, 0.5001, 0.5043], ["Si", 0.4993, 0.8327, 0.5053], ["Si", 0.5009, 0.333, 0.5049], ["Si", 0.6673, 0.6668, 0.5048], ["Si", 0.8333, 0.0008, 0.5052], ["Si", 0.6665, 0.1662, 0.5048], ["Si", 0.8331, 0.4997, 0.5042], ["Si", 0.0007, 0.8339, 0.5048], ["Si", 0.0004, 0.3331, 0.5042], ["C", 0.1667, 0.5, 0.4919], ["C", 0.3333, 0.8333, 0.4919], ["C", 0.1667, 1.0, 0.4919], ["C", 0.3333, 0.3333, 0.4919], ["C", 0.5, 0.6667, 0.4919], ["C", 0.5, 0.1667, 0.4919], ["C", 0.6667, 0.5, 0.4919], ["C", 0.8333, 0.8333, 0.4919], ["C", 0.6667, 1.0, 0.4919], ["C", 0.8333, 0.3333, 0.4919], ["C", 0.0, 0.6667, 0.4919], ["C", 0.0, 0.1667, 0.4919], ["Si", 0.1667, 0.5, 0.4535], ["Si", 0.3333, 0.8333, 0.4535], ["Si", 0.1667, 1.0, 0.4535], ["Si", 0.3333, 0.3333, 0.4535], ["Si", 0.5, 0.6667, 0.4535], ["Si", 0.5, 0.1667, 0.4535], ["Si", 0.6667, 0.5, 0.4535], ["Si", 0.8333, 0.8333, 0.4535], ["Si", 0.6667, 1.0, 0.4535], ["Si", 0.8333, 0.3333, 0.4535], ["Si", 0.0, 0.6667, 0.4535], ["Si", 0.0, 0.1667, 0.4535], ["C", 0.1667, 0.6667, 0.4407], ["C", 0.3333, 0.0, 0.4407], ["C", 0.1667, 0.1667, 0.4407], ["C", 0.3333, 0.5, 0.4407], ["C", 0.5, 0.8333, 0.4407], ["C", 0.5, 0.3333, 0.4407], ["C", 0.6667, 0.6667, 0.4407], ["C", 0.8333, 0.0, 0.4407], ["C", 0.6667, 0.1667, 0.4407], ["C", 0.8333, 0.5, 0.4407], ["C", 0.0, 0.8333, 0.4407], ["C", 0.0, 0.3333, 0.4407], ["Si", 0.1667, 0.6667, 0.4024], ["Si", 0.3333, 0.0, 0.4024], ["Si", 0.1667, 0.1667, 0.4024], ["Si", 0.3333, 0.5, 0.4024], ["Si", 0.5, 0.8333, 0.4024], ["Si", 0.5, 0.3333, 0.4024], ["Si", 0.6667, 0.6667, 0.4024], ["Si", 0.8333, 0.0, 0.4024], ["Si", 0.6667, 0.1667, 0.4024], ["Si", 0.8333, 0.5, 0.4024], ["Si", 0.0, 0.8333, 0.4024], ["Si", 0.0, 0.3333, 0.4024], ["C", 1.0, 0.5, 0.3898], ["C", 0.1667, 0.8333, 0.3898], ["C", 0.0, 0.0, 0.3898], ["C", 0.1667, 0.3333, 0.3898], ["C", 0.3333, 0.6667, 0.3898], ["C", 0.3333, 0.1667, 0.3898], ["C", 0.5, 0.5, 0.3898], ["C", 0.6667, 0.8333, 0.3898], ["C", 0.5, 1.0, 0.3898], ["C", 0.6667, 0.3333, 0.3898], ["C", 0.8333, 0.6667, 0.3898], ["C", 0.8333, 0.1667, 0.3898], ["Si", 1.0, 0.5, 0.3514], ["Si", 0.1667, 0.8333, 0.3514], ["Si", 0.0, 0.0, 0.3514], ["Si", 0.1667, 0.3333, 0.3514], ["Si", 0.3333, 0.6667, 0.3514], ["Si", 0.3333, 0.1667, 0.3514], ["Si", 0.5, 0.5, 0.3514], ["Si", 0.6667, 0.8333, 0.3514], ["Si", 0.5, 1.0, 0.3514], ["Si", 0.6667, 0.3333, 0.3514], ["Si", 0.8333, 0.6667, 0.3514], ["Si", 0.8333, 0.1667, 0.3514], ["C", 0.1667, 0.6667, 0.3386], ["C", 0.3333, 0.0, 0.3386], ["C", 0.1667, 0.1667, 0.3386], ["C", 0.3333, 0.5, 0.3386], ["C", 0.5, 0.8333, 0.3386], ["C", 0.5, 0.3333, 0.3386], ["C", 0.6667, 0.6667, 0.3386], ["C", 0.8333, 0.0, 0.3386], ["C", 0.6667, 0.1667, 0.3386], ["C", 0.8333, 0.5, 0.3386], ["C", 0.0, 0.8333, 0.3386], ["C", 0.0, 0.3333, 0.3386], ["H", 0.1667, 0.6667, 0.3169], ["H", 0.3333, 0.0, 0.3169], ["H", 0.1667, 0.1667, 0.3169], ["H", 0.3333, 0.5, 0.3169], ["H", 0.5, 0.8333, 0.3169], ["H", 0.5, 0.3333, 0.3169], ["H", 0.6667, 0.6667, 0.3169], ["H", 0.8333, 0.0, 0.3169], ["H", 0.6667, 0.1667, 0.3169], ["H", 0.8333, 0.5, 0.3169], ["H", 0.0, 0.8333, 0.3169], ["H", 0.0, 0.3333, 0.3169], ["Si", 0.0042, 0.5, 0.0], ["Si", 0.1685, 0.8307, 0.9996], ["Si", 0.9955, 0.9987, 0.0018], ["Si", 0.1661, 0.3317, 0.0022], ["Si", 0.327, 0.6611, 0.0008], ["Si", 0.3232, 0.1622, 0.0002], ["Si", 0.497, 0.5009, 0.0006], ["Si", 0.6628, 0.8356, 0.0006], ["Si", 0.5029, 0.9977, 0.9991], ["Si", 0.6553, 0.334, 0.9964], ["Si", 0.8362, 0.6729, 0.9985], ["Si", 0.8369, 0.1712, 0.0012], ["C", 0.1649, 0.6665, 0.0137], ["C", 0.3352, 0.9998, 0.0112], ["C", 0.1614, 0.1637, 0.0141], ["C", 0.3323, 0.4995, 0.0138], ["C", 0.4947, 0.8294, 0.0129], ["C", 0.4937, 0.3313, 0.0122], ["C", 0.6675, 0.669, 0.0117], ["C", 0.8301, 0.0002, 0.0136], ["C", 0.6655, 0.1705, 0.011], ["C", 0.8309, 0.4995, 0.0091], ["C", 0.0021, 0.834, 0.0125], ["C", 0.0011, 0.3352, 0.014], ["Si", 0.1664, 0.6667, 0.0514], ["Si", 0.334, 0.9998, 0.0505], ["Si", 0.1657, 0.1661, 0.0517], ["Si", 0.3333, 0.5001, 0.0515], ["Si", 0.4985, 0.8323, 0.0511], ["Si", 0.4989, 0.3325, 0.0506], ["Si", 0.6671, 0.6674, 0.0506], ["Si", 0.8327, 1.0, 0.0514], ["Si", 0.6661, 0.168, 0.0502], ["Si", 0.8325, 0.4995, 0.0498], ["Si", 0.0005, 0.833, 0.0509], ["Si", 0.0003, 0.3339, 0.0516], ["C", 0.1667, 0.5, 0.0637], ["C", 0.3333, 0.8333, 0.0637], ["C", 0.1667, 1.0, 0.0637], ["C", 0.3333, 0.3333, 0.0637], ["C", 0.5, 0.6667, 0.0637], ["C", 0.5, 0.1667, 0.0637], ["C", 0.6667, 0.5, 0.0637], ["C", 0.8333, 0.8333, 0.0637], ["C", 0.6667, 1.0, 0.0637], ["C", 0.8333, 0.3333, 0.0637], ["C", 0.0, 0.6667, 0.0637], ["C", 0.0, 0.1667, 0.0637], ["Si", 0.1667, 0.5, 0.1021], ["Si", 0.3333, 0.8333, 0.1021], ["Si", 0.1667, 1.0, 0.1021], ["Si", 0.3333, 0.3333, 0.1021], ["Si", 0.5, 0.6667, 0.1021], ["Si", 0.5, 0.1667, 0.1021], ["Si", 0.6667, 0.5, 0.1021], ["Si", 0.8333, 0.8333, 0.1021], ["Si", 0.6667, 1.0, 0.1021], ["Si", 0.8333, 0.3333, 0.1021], ["Si", 0.0, 0.6667, 0.1021], ["Si", 0.0, 0.1667, 0.1021], ["C", 0.1667, 0.6667, 0.1149], ["C", 0.3333, 0.0, 0.1149], ["C", 0.1667, 0.1667, 0.1149], ["C", 0.3333, 0.5, 0.1149], ["C", 0.5, 0.8333, 0.1149], ["C", 0.5, 0.3333, 0.1149], ["C", 0.6667, 0.6667, 0.1149], ["C", 0.8333, 0.0, 0.1149], ["C", 0.6667, 0.1667, 0.1149], ["C", 0.8333, 0.5, 0.1149], ["C", 0.0, 0.8333, 0.1149], ["C", 0.0, 0.3333, 0.1149], ["Si", 0.1667, 0.6667, 0.1532], ["Si", 0.3333, 0.0, 0.1532], ["Si", 0.1667, 0.1667, 0.1532], ["Si", 0.3333, 0.5, 0.1532], ["Si", 0.5, 0.8333, 0.1532], ["Si", 0.5, 0.3333, 0.1532], ["Si", 0.6667, 0.6667, 0.1532], ["Si", 0.8333, 0.0, 0.1532], ["Si", 0.6667, 0.1667, 0.1532], ["Si", 0.8333, 0.5, 0.1532], ["Si", 0.0, 0.8333, 0.1532], ["Si", 0.0, 0.3333, 0.1532], ["C", 1.0, 0.5, 0.1658], ["C", 0.1667, 0.8333, 0.1658], ["C", 0.0, 0.0, 0.1658], ["C", 0.1667, 0.3333, 0.1658], ["C", 0.3333, 0.6667, 0.1658], ["C", 0.3333, 0.1667, 0.1658], ["C", 0.5, 0.5, 0.1658], ["C", 0.6667, 0.8333, 0.1658], ["C", 0.5, 1.0, 0.1658], ["C", 0.6667, 0.3333, 0.1658], ["C", 0.8333, 0.6667, 0.1658], ["C", 0.8333, 0.1667, 0.1658], ["Si", 1.0, 0.5, 0.2042], ["Si", 0.1667, 0.8333, 0.2042], ["Si", 0.0, 0.0, 0.2042], ["Si", 0.1667, 0.3333, 0.2042], ["Si", 0.3333, 0.6667, 0.2042], ["Si", 0.3333, 0.1667, 0.2042], ["Si", 0.5, 0.5, 0.2042], ["Si", 0.6667, 0.8333, 0.2042], ["Si", 0.5, 1.0, 0.2042], ["Si", 0.6667, 0.3333, 0.2042], ["Si", 0.8333, 0.6667, 0.2042], ["Si", 0.8333, 0.1667, 0.2042], ["C", 0.1667, 0.6667, 0.217], ["C", 0.3333, 0.0, 0.217], ["C", 0.1667, 0.1667, 0.217], ["C", 0.3333, 0.5, 0.217], ["C", 0.5, 0.8333, 0.217], ["C", 0.5, 0.3333, 0.217], ["C", 0.6667, 0.6667, 0.217], ["C", 0.8333, 0.0, 0.217], ["C", 0.6667, 0.1667, 0.217], ["C", 0.8333, 0.5, 0.217], ["C", 0.0, 0.8333, 0.217], ["C", 0.0, 0.3333, 0.217], ["H", 0.1667, 0.6667, 0.2387], ["H", 0.3333, 0.0, 0.2387], ["H", 0.1667, 0.1667, 0.2387], ["H", 0.3333, 0.5, 0.2387], ["H", 0.5, 0.8333, 0.2387], ["H", 0.5, 0.3333, 0.2387], ["H", 0.6667, 0.6667, 0.2387], ["H", 0.8333, 0.0, 0.2387], ["H", 0.6667, 0.1667, 0.2387], ["H", 0.8333, 0.5, 0.2387], ["H", 0.0, 0.8333, 0.2387], ["H", 0.0, 0.3333, 0.2387], ["O", 0.0568, 0.7765, 0.6363], ["O", 0.6088, 0.5097, 0.7437], ["O", 0.0911, 0.9187, 0.9259], ["Ge", 0.5187, 0.4, 0.9435], ["O", 0.9339, 0.951, 0.6921], ["O", 0.7522, 0.1895, 0.8607], ["O", 0.4076, 0.5994, 0.675], ["O", 0.3342, 0.1906, 0.5899], ["O", 0.0127, 0.7267, 0.7818], ["O", 0.775, 0.1163, 0.6731], ["O", 0.0155, 0.6451, 0.9194], ["O", 0.171, 0.33, 0.969], ["Ge", 0.6797, 0.4955, 0.8208], ["O", 0.183, 0.8302, 0.5879], ["O", 0.8666, 0.3096, 0.9194], ["O", 0.3067, 0.4591, 0.6286], ["O", 0.5806, 0.8781, 0.6556], ["O", 0.8493, 0.6978, 0.9651], ["Ge", 0.3794, 0.4233, 0.6627], ["O", 0.8297, 0.993, 0.8856], ["O", 0.8147, 0.0148, 0.6339], ["Ge", 0.1725, 0.4775, 0.6089], ["O", 0.2365, 0.0125, 0.692], ["O", 0.9654, 0.3738, 0.8247], ["O", 0.4949, 0.4217, 0.6899], ["O", 0.3026, 0.4391, 0.7292], ["O", 0.7497, 0.4629, 0.7917], ["Ge", 0.929, 0.8542, 0.9447], ["Ge", 0.8642, 0.37, 0.8526], ["Ge", 0.0412, 0.6037, 0.7634], ["O", 0.0137, 0.3832, 0.6281], ["O", 0.8562, 0.1846, 0.9689], ["O", 0.758, 0.4523, 0.848], ["O", 0.0088, 0.5046, 0.5864], ["Ge", 0.8768, 0.0747, 0.6993], ["Ge", 0.1915, 0.2124, 0.9467], ["O", 0.5391, 0.9277, 0.872], ["B", 0.6948, 0.018, 0.6439], ["O", 0.5471, 0.085, 0.6876], ["O", 0.7425, 0.9512, 0.8299], ["B", 0.2301, 0.7729, 0.8459], ["O", 0.2662, 0.4552, 0.8229], ["O", 0.6115, 0.5131, 0.9159], ["Ge", 0.4051, 0.7435, 0.6602], ["O", 0.5009, 0.0073, 0.5895], ["Ge", 0.8305, 0.8558, 0.8207], ["O", 0.2465, 0.9103, 0.8464], ["O", 0.7078, 0.6706, 0.823], ["Ge", 0.1376, 0.668, 0.7051], ["O", 0.2037, 0.3072, 0.6768], ["Ge", 0.3778, 0.9858, 0.7025], ["O", 0.6948, 0.0168, 0.9305], ["O", 0.3863, 0.2284, 0.7351], ["Ge", 0.4499, 0.408, 0.7237], ["Ge", 0.1703, 0.0068, 0.8311], ["O", 0.2634, 0.7157, 0.8679], ["Ge", 0.139, 0.5079, 0.8152], ["O", 0.3195, 0.8002, 0.6909], ["Ge", 0.8807, 0.6551, 0.6223], ["O", 0.7961, 0.752, 0.633], ["O", 0.1773, 0.7031, 0.7393], ["Ge", 0.8734, 0.1651, 0.9344], ["O", 0.6627, 0.8605, 0.9675], ["O", 0.623, 0.3388, 0.9628], ["O", 0.3028, 0.6347, 0.9676], ["B", 0.468, 0.1679, 0.7423], ["O", 0.6957, 0.3381, 0.5888], ["O", 0.64, 0.097, 0.6303], ["Ge", 0.3682, 0.3522, 0.6072], ["Ge", 0.0412, 0.8999, 0.7749], ["O", 0.1141, 0.5112, 0.7801], ["B", 0.1734, 0.5443, 0.9551], ["O", 0.1792, 0.6857, 0.8234], ["O", 0.0012, 0.4722, 0.876], ["O", 0.1014, 0.4986, 0.6955], ["O", 0.4918, 0.3835, 0.8181], ["O", 0.9911, 0.0008, 0.9681], ["Ge", 0.7184, 0.0126, 0.8614], ["O", 0.8463, 0.2032, 0.5889], ["O", 0.6683, 0.8334, 0.5895], ["Ge", 0.2214, 0.8244, 0.6214], ["O", 0.0165, 0.7305, 0.698], ["Ge", 0.1619, 0.3765, 0.7049], ["O", 0.7024, 0.0175, 0.7148], ["O", 0.6054, 0.2424, 0.7525], ["O", 0.8537, 0.6683, 0.5877], ["O", 0.9763, 0.9812, 0.5906], ["O", 0.0648, 0.947, 0.7408], ["Ge", 0.0611, 0.9106, 0.7062], ["B", 0.6635, 0.07, 0.6928], ["Ge", 0.3516, 0.3693, 0.8386], ["O", 0.4336, 0.3327, 0.6392], ["O", 0.2987, 0.6324, 0.5889], ["O", 0.5292, 0.9885, 0.9662], ["O", 0.0404, 0.5016, 0.9674], ["B", 0.5102, 0.032, 0.6166], ["O", 0.4473, 0.6723, 0.9061], ["B", 0.6266, 0.9543, 0.9548], ["O", 0.1709, 0.515, 0.9277], ["Ge", 0.5395, 0.5867, 0.8928], ["O", 0.002, 0.2254, 0.7172], ["O", 0.8016, 0.8271, 0.9209], ["Ge", 0.0097, 0.4816, 0.9112], ["Ge", 0.7061, 0.4305, 0.7574], ["O", 0.3361, 0.8608, 0.9175], ["O", 0.4111, 0.0204, 0.7371], ["O", 0.2389, 0.1824, 0.8443], ["Ge", 0.8183, 0.8936, 0.6111], ["O", 0.2605, 0.693, 0.6374], ["O", 0.9863, 0.9062, 0.8403], ["Ge", 0.8587, 0.3625, 0.607], ["O", 0.4937, 0.5056, 0.9676], ["O", 0.5009, 0.4965, 0.5882], ["B", 0.7796, 0.8544, 0.8949], ["O", 0.4308, 0.4589, 0.8688], ["O", 0.0354, 0.1635, 0.9257], ["Ge", 0.1664, 0.8068, 0.9312], ["O", 0.3831, 0.9776, 0.6319], ["O", 0.2904, 0.149, 0.9674], ["O", 0.882, 0.4947, 0.7443], ["O", 0.1816, 0.3376, 0.5877], ["O", 0.3479, 0.3049, 0.9262], ["O", 0.692, 0.7392, 0.8783], ["O", 0.1749, 0.8171, 0.9667], ["Ge", 0.4023, 0.7947, 0.8916], ["O", 0.8321, 0.4803, 0.6314], ["O", 0.8861, 0.9006, 0.7867], ["O", 0.1883, 0.02, 0.7954]]}, "definitions": "The barrier for holes is the channel's valence edge less the insulator's, and that for electrons is the insulator's conduction edge less the channel's. By our own rule, the glass's valence edge passes over one filled level for every 20 anions, which in oxides usually puts it 0.2 to 0.7 eV under the highest, and with nitrogen can put it further. Its conduction edge passes over up to as many empty levels that are spread over fewer than ten atoms.", "run_times": ["r²SCAN and HSE06 on the channel's crystal (8 atoms): 8 s on 16 vCPUs (Intel Xeon).", "melt, quench and vibrations of the glass with PET-MAD, 6 runs (116 atoms): 2,607 to 2,742 s each on 4 vCPUs (AMD EPYC).", "r²SCAN relaxation of the glass in the DFT code, 6 runs (116 atoms): 144 to 982 s each on 16 vCPUs (AMD EPYC, Intel Xeon).", "levels of the glass in the DFT code, once with HSE06 and twice with dielectric-dependent PBE0, 6 runs (116 atoms): 396 to 903 s each on 16 vCPUs (AMD EPYC, Intel Xeon).", "melt and quench of the insulator on the channel with PET-MAD, 10 runs (296 atoms): 1,348 to 2,479 s each on 16 vCPUs (AMD EPYC).", "r²SCAN relaxation of the stack in the DFT code, 10 runs (392 atoms): 309 to 595 s each on 16 vCPUs (AMD EPYC, Intel Xeon)."]}